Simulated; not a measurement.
{"formula": "CuAgGa4", "space_group": "P4/mmm", "property": "surface energy and work function", "of": {"face": "(1 0 1)", "termination": "Ga, with Ga at 0.17 Å and CuAg at 0.94 Å beneath it as cut"}, "method": {"name": "r²SCAN on a slab", "program": "dft", "known_error": "In our r²SCAN tests, work functions were 0.2 eV too low on average and up to 0.7 (37 faces of 16 crystals), and five elements' mean surface energies within 21% of measurement; compounds' are untested."}, "notes": ["The surface stress is rough: in our test on one face of a metal, it went from 0.8 to 1.9 N/m with the mesh and the thickness.", "The cut breaks 16.3 Ga–Ga (2.83 to 2.89 Å), 6.5 Ag–Ga (2.68 Å) and 6.5 Cu–Ga (2.48 Å) bonds per nm², for the two new faces together.", "The slab is bare and stoichiometric. A learned potential (PET-OMat) chose its cut and starting positions, from which r²SCAN relaxed it. A reconstruction may have been missed, and no other thickness was tried."], "values": {"surface_energy_J_per_m2": 0.85, "work_function_eV": 4.42, "tensile_surface_stress_averaged_over_directions_N_per_m": 0.4, "outer_atoms_move_out_from_slab_middle_A": {"Ga": -0.14}}, "structure": {"cell": {"a": 4.081, "c": 6.299}, "sites": [["Cu", "1a", 0, 0, 0], ["Ag", "1d", 0.5, 0.5, 0.5], ["Ga", "4i", 0, 0.5, 0.2246]], "relaxed_in": "r²SCAN", "starting_structure": "a calculated one from the Alexandria database", "slab": {"atoms": 30, "thickness_A": 17.1, "surface_cell": {"a": 4.08, "b": 7.51, "gamma": 90.0}}}, "ground_state": {"method": "r²SCAN", "program": "dft", "energy_above_hull_meV_per_atom": 35, "magnetic_order": "none"}, "run_times": {"this_property": ["The learned potential PET-OMat, first guess at the structure, which DFT may not use (6 atoms): 13 s on 4 vCPUs (AMD EPYC).", "The learned potential PET-OMat, screening and relaxations of candidate slabs, 4 runs (at most 112 atoms): from 30 s (1 face) to 4.1 min (13 faces) on 16 vCPUs, summing to 6.3 min.", "r²SCAN relaxation in a fixed cell, 5 runs (cell with vacuum): from 11 s (24 atoms, 49 k-points, 4 steps) to 48 s (30 atoms, 45 k-points, 6 steps) on 16 vCPUs (AMD EPYC), summing to 2.5 min.", "r²SCAN single point, 7 runs: from 9 s (12 atoms, 1,100 k-points) to 58 s (48 atoms, 70 k-points, cell with vacuum) on 16 vCPUs, summing to 4.5 min.", "r²SCAN single point, 2 runs (6 atoms): 31 s (2,016 k-points) and 51 s (2,128 k-points) on 4 vCPUs (AMD EPYC).", "Together these used 3.7 vCPU-hours.", "These runs were for 5 cuts of its faces together."]}}